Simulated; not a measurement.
{"formula": "Ca2PdSn8", "space_group": "P4/mmm", "property": "plasma frequency and Fermi velocity", "method": {"name": "r²SCAN", "program": "The DFT code and BoltzTraP2 26.3.1", "known_error": "In our tests on 28 metals, its plasma frequencies missed the measured ones by 13% in the median and were mostly too high, most of all in the magnets Fe and FeSn, at 1.7 and 2.6 times the measured."}, "notes": ["BoltzTraP2 interpolated the bands from 3318 irreducible k-points. The sums over the Fermi surface are at 300 K, without spin–orbit coupling. The plasma frequency is Drude's, unscreened. All electrons are taken to have one mean free path λ, which isn't calculated. Correlations that make electrons heavier are left out.", "The remaining notes are on the crystal's structure and ground state.", "r²SCAN puts grey tin, the reference for Sn, about 0.1 eV per atom too far below white tin, the metal (against the real difference in Mehl et al., arXiv:2010.07168). So a metal's formation energy can be about 0.1 eV too high for each Sn atom, as our fit to measured intermetallics also finds, with a wide scatter. That changes its energy above the hull only where elemental Sn is a competing phase."], "values": {"plasma_frequency_eV": 4.39, "rms_fermi_velocity_1e5_m_per_s": 6.87, "resistivity_times_mean_free_path_1e-16_ohm_m2": 19.0, "lowest_plasma_frequency_eV": 4.26, "highest_plasma_frequency_eV": 4.63, "resistivity_times_mean_free_path_along_best_axis_1e-16_ohm_m2": 17.0, "resistivity_times_mean_free_path_along_worst_axis_1e-16_ohm_m2": 20.2}, "structure": {"cell": {"a": 4.757, "c": 12.482}, "sites": [["Ca", "2g", 0, 0, 0.3123], ["Pd", "1a", 0, 0, 0], ["Sn", "2e", 0, 0.5, 0.5], ["Sn", "2h", 0.5, 0.5, 0.3093], ["Sn", "4i", 0, 0.5, 0.124]], "relaxed_in": "r²SCAN", "starting_structure": "a calculated one from the Alexandria database"}, "ground_state": {"method": "r²SCAN", "program": "dft", "energy_above_hull_meV_per_atom": 87, "magnetic_order": "none"}, "notes_on_the_results": {"notes": ["The plasma frequency is 4.26 eV in the ab plane and 4.63 along c, with a root mean square of 4.39. On their own k-mesh, these sums have 0.40 states per eV and atom at the Fermi level.", "The resistivity times λ is 20.2 × 10⁻¹⁶ Ω m² in the ab plane and 17.0 along c, with a harmonic mean of 19.0."]}, "run_times": {"this_property": ["r²SCAN single point with band energies (11 atoms, 192 k-points, bands at 40 k-points): 21 s on 4 vCPUs (AMD EPYC).", "r²SCAN single point with band energies, 11 runs (11 atoms, 192 k-points): from 10 s (bands at 192 k-points) to 59 s (bands at 1,245 k-points) on 16 vCPUs (AMD EPYC), summing to 5.0 min.", "BoltzTraP2, band interpolation and Boltzmann transport, 5 runs (11 atoms, 6 bands): from 6 s (40 irreducible k-points) to 20 s (1,245 irreducible k-points) on 4 vCPUs (AMD EPYC), summing to 52 s.", "BoltzTraP2, band interpolation and Boltzmann transport (11 atoms, 6 bands, 3,318 irreducible k-points): 55 s on 32 vCPUs (AMD EPYC).", "Together these used 1.9 vCPU-hours."]}}